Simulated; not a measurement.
{"formula": "PtAl", "space_group": "P2_13", "property": "lattice thermal conductivity", "of": {"temperature_K": 300}, "method": {"name": "the phonons' Boltzmann equation with three-phonon, four-phonon and isotope scattering but none by electrons, and wave-like tunnelling between branches, on forces from r²SCAN", "program": "The DFT code, phono3py 4.13 and FourPhonon 1.3, with our own scripts for the force constants", "known_error": "In our test on six metals, against the lattice's part in published calculations that have the electrons' scattering, three came within 15% and three were about 2 to 4 times too high, and four carbides and nitrides that we checked for their high values were 4 to 9 times too high."}, "notes": ["The conductivity is a mean over directions, for the perfect lattice as it is at 0 K, whether or not that survives to this temperature.", "The force constants were fitted to the forces in 108 randomly displaced supercells, without the long-range forces of Born charges, which need a gap.", "In r²SCAN the crystal has no gap, or one of under 0.1 eV. Heat that electrons carry, which is most of a good metal's, is left out, and so is their scattering of phonons. In our test, InAs, InSb and black phosphorus, whose calculated gaps are under 0.1 eV, came within 13% of their measured conductivities. Cu, TiC and θ-TaN came within 15% of the lattice's part in published calculations that have that scattering, but W was 4 times as high. Al was about 2 to 3.5 times as high as published even without it.", "The strongest bonds set the cubic forces' share, which says little of a loosely held atom.", "The carriers' medians are weighted by the heat that each mode carries, and that of the free path needn't be the product of the other two. These medians follow whichever modes still carry the heat, so more scattering can raise them.", "Branches are counted from the lowest at each wavevector.", "The phonons' mesh has 1,331 wavevectors, and a listed mode's share of the heat is that of all its equivalent wavevectors together. The modes nearest Γ also stand for the longer waves that the mesh misses, so their shares, and those of the lowest frequencies, depend on the mesh.", "Tunnelling between branches is in the conductivity, and is left out of the shares of the heat and of the medians. Tunnelling isn't calculated again for any figure in grains, with one isotope or without four-phonon scattering.", "The grains' walls are taken to scatter every phonon.", "The heat capacity and the diffusivity too are the vibrations' alone.", "The supercells' electrons are smeared by 0.2 eV, which weakens any anomaly that comes from the Fermi surface.", "Wavevectors q are in the reciprocal axes of the conventional cell.", "The values leave out spin–orbit coupling."], "caution": "The crystal's structure or ground state is in some doubt; see the notes after the results.", "structure": {"cell": {"a": 4.879}, "sites": [["Pt", "4a", 0.0951, 0.0951, 0.0951], ["Al", "4a", 0.4059, 0.4059, 0.4059]], "relaxed_in": "r²SCAN", "starting_structure": "a calculated one from the Materials Project"}, "values": {"conductivity_W_per_m_K": 6.9, "isotopically_pure_conductivity_W_per_m_K": 7.0, "conductivity_in_100_nm_grains_W_per_m_K": 4.6, "lattice_thermal_diffusivity_mm2_per_s": 2.7, "isochoric_heat_capacity_MJ_per_m3_K": 2.6, "heat_carriers": {"median_free_path_nm": 33, "median_speed_km_per_s": 2.1, "median_lifetime_ps": 20, "percent_of_heat_capacity_that_carries_half_the_heat": 1.6}, "frequency_below_which_heat_is_carried_cm-1": {"50%": 68, "90%": 104}, "percent_of_heat_by_frequency_cm-1": {"0 to 20": 4, "20 to 40": 16, "40 to 60": 21, "60 to 80": 25, "80 to 100": 22, "100 to 120": 8, "over 120": 5}, "percent_of_heat_by_branch": {"1": 19, "2": 22, "3": 36, "4": 8, "5": 1, "6": 2, "7 to 24": 12}, "modes_that_carry_the_most_heat": [{"branch": 3, "at": "q = (1/11, 0, 0)", "equivalent_wavevectors": 6, "frequency_cm-1": 30, "speed_km_per_s": 4.7, "lifetime_ps": 56, "percent_of_heat": 5.3}, {"branch": 3, "at": "q = (1/11, 1/11, 0)", "equivalent_wavevectors": 12, "frequency_cm-1": 42, "speed_km_per_s": 4.5, "lifetime_ps": 34, "percent_of_heat": 5.0}, {"branch": 3, "at": "q = (2/11, 1/11, 1/11)", "equivalent_wavevectors": 24, "frequency_cm-1": 68, "speed_km_per_s": 3.7, "lifetime_ps": 26, "percent_of_heat": 3.9}, {"branch": 3, "at": "q = (2/11, 2/11, 1/11)", "equivalent_wavevectors": 24, "frequency_cm-1": 80, "speed_km_per_s": 3.2, "lifetime_ps": 29, "percent_of_heat": 3.2}, {"branch": 3, "at": "q = (1/11, 1/11, 1/11)", "equivalent_wavevectors": 8, "frequency_cm-1": 51, "speed_km_per_s": 4.3, "lifetime_ps": 37, "percent_of_heat": 3.0}, {"branch": 1, "at": "q = (1/11, 0, 0)", "equivalent_wavevectors": 6, "frequency_cm-1": 15, "speed_km_per_s": 2.5, "lifetime_ps": 86, "percent_of_heat": 2.2}, {"branch": 2, "at": "q = (1/11, 1/11, 0)", "equivalent_wavevectors": 12, "frequency_cm-1": 22, "speed_km_per_s": 2.4, "lifetime_ps": 48, "percent_of_heat": 2.1}, {"branch": 1, "at": "q = (1/11, 1/11, 0)", "equivalent_wavevectors": 12, "frequency_cm-1": 21, "speed_km_per_s": 2.4, "lifetime_ps": 46, "percent_of_heat": 2.0}], "heat_capacity_weighted_anharmonic_linewidth_percent_of_frequency": 1.1, "cubic_forces_at_classical_thermal_displacements_percent_of_harmonic": 17, "four_phonon_percent_of_heat_carrying_phonons_scattering": 14, "tunnelling_percent_of_conductivity": 1}, "ground_state": {"method": "r²SCAN", "program": "dft", "energy_above_hull_meV_per_atom": 0, "magnetic_order": "none"}, "notes_on_the_results": {"notes": ["The conductivity would be 20% higher without four-phonon scattering, and 1% lower in the relaxation-time approximation.", "Our own correction for the longest sound waves, which phono3py's mesh samples poorly, gives 9% of the conductivity.", "A separate calculation of its harmonic spectrum, by frozen waves, found no imaginary mode at its own wavevectors.", "The remaining notes are on the crystal's structure and ground state.", "Learned potentials relaxed some other structures of this formula and put them higher, and DFT didn't calculate them, so one may still be lower.", "Spin–orbit coupling takes the ground state's density of states at the Fermi level from 0.14 to 0.17 per eV per atom."]}, "run_times": {"this_property": ["Drawing of randomly displaced supercells: 1 s on 4 vCPUs (AMD EPYC).", "r²SCAN single point, 112 runs: from 7 s (24 atoms, 50 k-points) to 88 s (40 atoms, 80 k-points) on 16 vCPUs, summing to 44 min.", "phono3py and FourPhonon, phonon Boltzmann transport with three-phonon scattering and randomly sampled four-phonon processes, after a fit of force constants to given forces (8 atoms, 1,331 three-phonon q-points): 77 s on 16 vCPUs (Intel Xeon).", "Together these used 12 vCPU-hours."]}}